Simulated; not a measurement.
{"formula": "MgGeO3", "space_group": "Cmcm", "property": "relaxed structure and formation energy", "method": {"name": "r²SCAN", "program": "dft", "known_error": "On oxides and halides in our tests, it missed measured formation enthalpies by 0.07 eV per atom and volumes by 1% on average. Its competing phases and elements may have used any of our builds. Put on one zero, their energies agreed within 0.13 meV per atom in nine of ten, but about one magnetic run in fifty ended in another state."}, "notes": ["A learned potential took the relaxation's first steps, and DFT finished it. No distortion of lower symmetry was looked for, except any that an order of spins or orbitals brings, so the crystal may be unstable against one.", "The hull is built from a list of measured and predicted phases of these elements, in the same method. Most of those were relaxed by a learned potential and then loosely by DFT, which in a few left the potential's cell as it was.", "A label such as O1 counts that element's sites, in the structure's order.", "The formation energy is relative to hcp Mg, diamond Ge and O₂ molecules.", "The gap in r²SCAN is typically 20 to 30% too narrow, by our tests."], "values": {"formation_energy_eV_per_atom": -2.211, "energy_above_hull_meV_per_atom": 140, "cohesive_energy_eV_per_atom": 5.03, "band_gap_eV": 3.68, "gap_is_direct": false, "least_direct_gap_eV": 3.69, "density_g_per_cm3": 5.29, "volume_Å3_per_atom": 9.1, "magnetic_order": "none", "dimensions_of_bonding": 3, "is_polar": false, "nearest_neighbours_Å": {"Ge–O": 1.9, "Mg–O": 2.03}, "neighbours": {"Mg": "8 O (2 at 2.03, 4 at 2.27 and 2 at 2.38 Å)", "Ge": "6 O (2 at 1.90 and 4 at 1.91 Å) [GeO₆ octahedron, angles 85 to 95°]", "O1": "2 Ge at 1.90 Å and 2 Mg at 2.03 Å", "O2": "2 Ge at 1.91 Å (95° apart) and 3 Mg (2 at 2.27 and 1 at 2.38 Å)"}, "shortest_distances_of_other_pairs_Å": {"Mg–Mg": 2.81, "Ge–Ge": 2.81, "Mg–Ge": 2.98}, "lowest_mixture_of_other_formulas": [{"formula": "Mg2GeO4", "space_group": "Fd-3m", "share_of_atoms": 0.7, "formation_energy_eV_per_atom": -2.568, "structure_is_from": "the Materials Project"}, {"formula": "GeO2", "space_group": "P4_2/mnm", "share_of_atoms": 0.3, "formation_energy_eV_per_atom": -1.818, "structure_is_from": "the Materials Project"}], "energy_above_that_mixture_meV_per_atom": 132}, "measured": ["Measured on MgGeO3 (ilmenite, R-3): density 4.97 g/cm³.", "Measured on MgGeO3 (phase not stated): formation enthalpy -1208.3 kJ/mol (298 K).", "Measured on MgGeO3 (Pbca): optical gap 5.68 eV (polycrystal, 295 K, diffuse reflectance).", "Measured on MgGeO3 (C2/c): volume 10.88 Å³/atom (293 K, diffraction)."], "structure": {"cell": {"a": 2.809, "b": 9.342, "c": 6.931}, "sites": [["Mg", "4c", 0, 0.26, 0.25], ["Ge", "4a", 0, 0, 0], ["O", "4c", 0, 0.9169, 0.25], ["O", "8f", 0, 0.3691, 0.5599]], "relaxed_in": "r²SCAN", "before_relaxation": {"source": "a calculated one from the Materials Project", "space_group": "Cmcm", "cell": {"a": 2.814, "b": 9.348, "c": 6.934}, "sites": [["Mg", "4c", 0, 0.2603, 0.25], ["Ge", "4a", 0, 0, 0], ["O", "4c", 0, 0.9171, 0.25], ["O", "8f", 0, 0.3689, 0.5598]]}}, "notes_on_the_results": {"notes": ["Through its 8 O, Mg shares faces with 2 Mg, edges with 4 Mg and 6 Ge, and corners with 4 Ge. Through its 6 O, Ge shares edges with 6 Mg and 2 Ge, and corners with 4 Mg and 2 Ge (Ge–O–Ge 132°).", "The crystal lies 140 meV per atom above another structure of this formula, a measured one (COD 9000963) in space group C2/c. That structure has a formation energy of −2.351 eV per atom and 10.9 Å³ per atom, and is listed with 20 atoms in its primitive cell. On its own mesh of k-points, that structure's gap is 3.5 eV in r²SCAN.", "No moments survive from a start with parallel spins.", "The band gap is indirect, from a point near k = (0.1, 0, 0) to Γ. At their nearest, the two edges' k-points lie 0.22 Å⁻¹ apart. The least direct gap lies at Γ. Here k is in the reciprocal axes of the conventional cell."]}, "run_times": {"relaxation_and_ground_state": ["r²SCAN single point, 2 runs (10 atoms): 8 s (120 k-points, spin-polarised) and 11 s (432 k-points) on 4 vCPUs (AMD EPYC).", "r²SCAN relaxation (10 atoms, 120 k-points, 5 steps): 8 s on 4 vCPUs (AMD EPYC).", "r²SCAN single point with band energies, 3 runs (10 atoms, 120 k-points): from 5 s (bands at 12 k-points) to 10 s (bands at 141 k-points) on 4 vCPUs (AMD EPYC), summing to 21 s.", "Together these used 3.2 vCPU-minutes."]}}